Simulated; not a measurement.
{"formula": "Cs2SrBrCl3", "space_group": "Immm", "property": "spin–orbit splittings at the band edges", "method": {"name": "r²SCAN with spin–orbit coupling", "program": "dft", "known_error": "In our tests on 11 semiconductors with no atom heavier than tellurium, r²SCAN's split-off energies were typically 5% under the measured ones (in Carrier and Wei, arXiv:cond-mat/0403409), while its gaps are usually too narrow, and its spin splittings have had only one test against measurement (Sakano et al., arXiv:1205.3005)."}, "notes": ["The bands, and so the gap, were made self-consistent with spin–orbit coupling, with no atom moved.", "The crystal has an inversion, which with time reversal keeps every level twofold, so no band's spins are split.", "Coordinates of k are in the reciprocal axes of the conventional cell.", "The remaining notes are on the crystal's structure and ground state.", "The gap of a halide in r²SCAN+rVV10 is typically 25 to 35% too narrow, by our tests."], "values": {"r²SCAN_gap_without_the_coupling_eV": 5.44, "r²SCAN_gap_with_the_coupling_eV": 5.42, "valence_top_at": "zone-boundary point k = (0.5, 0.5, 0)", "conduction_bottom_at": "Γ", "valence_spin_splitting_meV": 0, "valence_spin_splitting_coefficient_α_eV_Å": 0, "conduction_spin_splitting_meV": 0, "conduction_spin_splitting_coefficient_α_eV_Å": 0}, "structure": {"cell": {"a": 5.597, "b": 5.846, "c": 17.322}, "sites": [["Cs", "4i", 0, 0, 0.3571], ["Sr", "2a", 0, 0, 0], ["Br", "2d", 0.5, 0, 0.5], ["Cl", "2b", 0, 0.5, 0.5], ["Cl", "4i", 0, 0, 0.1641]], "relaxed_in": "r²SCAN+rVV10", "starting_structure": "a calculated one from the Alexandria database"}, "ground_state": {"method": "r²SCAN+rVV10", "program": "dft", "energy_above_hull_meV_per_atom": 75, "magnetic_order": "none"}, "notes_on_the_results": {"notes": ["Without the coupling, neither edge is a threefold level that lies clear of the other bands, so no split-off energy is given."]}, "run_times": {"this_property": ["r²SCAN single point, 2 runs (7 atoms): 10 s (32 k-points) and 11 s (147 k-points) on 4 vCPUs (Intel Xeon).", "r²SCAN single point with band energies, 2 runs (7 atoms, 32 k-points): 8 s (bands at 33 k-points) and 17 s (bands at 61 k-points) on 4 vCPUs (Intel Xeon).", "r²SCAN+SOC single point with band energies (7 atoms, 32 k-points, with a search for the band edges over many further k-points): 20 s on 16 vCPUs (Intel Xeon).", "Together these used 8.4 vCPU-minutes."]}}